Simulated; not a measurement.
{"formula": "La6Sn2Si", "space_group": "Amm2", "property": "magnetic ordering temperature, exchange couplings and magnons", "method": {"name": "r²SCAN linear response, with a classical Monte Carlo", "program": "The DFT code and UppASD 6.0.2"}, "notes": ["The spins are turned slightly, with all the electrons free to relax, and the energy is mapped on E = −Σ J e·e over pairs of unit vectors, so a positive J favours parallel spins.", "The response is on a k-mesh of 324 points, with 102 empty bands and a smearing of 0.1 eV.", "The model leaves out anisotropy, which can hold a collinear order against a small gain.", "The Curie–Weiss temperature is much rougher than an ordering temperature, and can have the wrong sign where couplings compete.", "A coupling's neighbours are the number of such pairs that an atom of its first site has, on average.", "An element's sites are numbered as they come in the structure.", "The values leave out spin–orbit coupling."], "caution": "Some of these results are doubtful; see the notes after them.", "structure": {"cell": {"a": 4.535, "b": 14.713, "c": 8.687}, "sites": [["La", "2a", 0, 0, 0], ["La", "2b", 0.5, 0, 0.2673], ["La", "4d", 0, 0.1052, 0.5867], ["La", "4e", 0.5, 0.2007, 0.9264], ["Sn", "4d", 0, 0.1816, 0.2185], ["Si", "2b", 0.5, 0, 0.7614]], "relaxed_in": "r²SCAN", "starting_structure": "a calculated one from the Alexandria database"}, "values": {"curie_temperature_K": null, "mean_field_temperature_K": null, "curie_weiss_temperature_K": 37, "model_keeps_the_order": false, "magnon_bandwidth_meV": null, "mean_spins_with_what_they_induce_μB": {"La2": 0.09, "La3": 0.39}, "chief_couplings": [{"pair": "La3–La3", "distance_Å": 3.1, "neighbours": 1, "J_meV": 0.88}, {"pair": "La3–La3", "distance_Å": 4.53, "neighbours": 2, "J_meV": 3.41}, {"pair": "La3–La3", "distance_Å": 5.49, "neighbours": 2, "J_meV": -1.24}, {"pair": "La3–La3", "distance_Å": 6.08, "neighbours": 2, "J_meV": 2.56}, {"pair": "La3–La3", "distance_Å": 7.59, "neighbours": 4, "J_meV": 1.16}, {"pair": "La3–La3", "distance_Å": 8.54, "neighbours": 4, "J_meV": -0.81}, {"pair": "La2–La3", "distance_Å": 3.9, "neighbours": 4, "J_meV": 0.75}]}, "ground_state": {"method": "r²SCAN", "program": "dft", "energy_above_hull_meV_per_atom": 40, "magnetic_order": "ferromagnetic", "kind_of_order_is_decided_in_this_method": false}, "notes_on_the_results": {"notes": ["No d or f shell in it has a moment of over 0.25 μB, so the model takes the atoms with the largest moments for its spins. Such moments needn't act as rigid spins, so its temperatures may be far off.", "In this calculation it is a metal.", "All of one atom's couplings add up to: La2 +2.91, La3 +10.7 meV. The model fades them out between 7 and 14 Å, and each sum is of the faded ones, though the chief couplings are given whole. Couplings that aren't listed change these sums markedly.", "Cooled in UppASD, the model ends in another collinear order, 5.9 meV per spin below this order. That gain is 59.4% of the cooled state's energy. In that state the La3–La3 pairs at 8.54 Å that are parallel in this order have a mean cosine of −1.00, and the La3–La3 pairs at 9.67 Å that are parallel in this order have a mean cosine of −1.00.", "In a classical Monte Carlo (UppASD) the cooled state orders at 99 K, against 114 K in mean field. Since that state isn't the collinear order that was calculated, neither of its temperatures is given as a value. Couplings from small turns may not hold so far from the calculated order, so they suggest only that turning some spins would lower it. Moments this small change their size as they turn, which the model leaves out, so the temperatures may be wrong by a factor of two or more.", "The remaining notes are on the crystal's structure and ground state.", "Started from a learned potential's guess instead, DFT relaxes the crystal into another form, with space group P-62m and 33.39 Å³ per atom, which is 40 meV per atom lower.", "The crystal lies 40 meV per atom above another structure of this formula, one from Alexandria in space group P-62m.", "The magnetic order is undecided, since a rougher run with opposed spins, which are slight within the atomic spheres, ended near or below parallel spins and wasn't followed up. DFT often gives a metal weak moments that the real one lacks, so this one's may not be real."]}, "run_times": {"this_property": ["r²SCAN single point (9 atoms, 54 k-points, spin-polarised, light settings): 37 s on 4 vCPUs (AMD EPYC).", "r²SCAN single point with exchange couplings (9 atoms, 324 k-points, spin-polarised): 21 min on 16 vCPUs (AMD EPYC).", "UppASD, classical Heisenberg Monte Carlo temperature scan with the model's ground state (3 spins and 176 couplings per cell, supercells of some thousands of spins): 51 s on 16 vCPUs (AMD EPYC).", "Together these used 5.9 vCPU-hours."]}}